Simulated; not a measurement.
{"title": "Selective deposition: a molecule's loss from a full layer of iPrOH [isopropanol] on amorphous HfO₂ with 6.7 OH per nm², by heat", "notation": "A star marks what is bound to the surface. Where an atom or a bond is called the face's, it may be the layer's.", "scope": "Only a few sorts of loss were searched, and “the by-product” is whatever leaves the layer. The molecule's going back as it came isn't among them. A step that takes a proton of the face's was tried only for a molecule with one nearby. No other isomer of what leaves was searched.", "series": [{"series": "Selective deposition: a molecule's loss from a layer of iPrOH [isopropanol] on each surface, by heat", "what_changes": "the surface"}, {"series": "Selective deposition: a molecule's loss from a layer of each inhibitor on amorphous HfO₂ with 6.7 OH per nm², by heat", "what_changes": "the inhibitor"}], "method": {"slab": "The slab was cut from a glass that the learned potential PET-MAD-S 1.6 quenched from the melt, and that r²SCAN+rVV10 relaxed to zero stress. Its lower part is held, and carries three split water molecules. That potential placed the water, and annealed the slab, and r²SCAN+rVV10 then chose among several forms. It carries a layer of C₃H₇O from iPrOH, held by O–Hf bonds, in place of some of the face's OH (iPrOH + OH* → C₃H₇O* + H₂O), with 6 in the cell, or 5.0 per nm². Learned potentials proposed that packing, and it's full by our own criterion. For each sort of loss up to three molecules were tried, from the half that the potential finds better held (or the nearest pairs, for a disulfide), and the easiest is given. A weaker one may go sooner, and the last ones later. For this record DFT relaxed all but the 49 held atoms of the slab's 159 (Hf₂₈C₁₈H₅₀O₆₃), in a periodic cell of 11.05 by 10.82 Å at 92° (1.19 nm²) that is 32.5 Å high.", "dft": "Plane-wave PAW DFT, with a cutoff of 540 eV (around which the plane waves fade out), the Γ point alone, Gaussian smearing of 0.01 eV and a dipole correction. Each gas is one molecule in a box, at the same cutoff. Structures were converged on r²SCAN+rVV10's own forces, to 0.03 eV/Å unless a doubt says otherwise, by our optimiser, in which a learned potential only chooses the next point. Each energy is then a single point with a search for lower electronic states, magnetic ones included. The values in HSE06-D3(BJ), optB88-vdW, rev-vdW-DF2 and ωB97M-V are such single points on r²SCAN+rVV10's structures, and not those methods' own minima or saddles.", "search_for_reactions": "The sorts of reaction were chosen by rule, from the molecule's groups and the face's sites. Each was searched with the potential PET-MAD (PET-MAD-S 1.6, learned from r²SCAN without spin), with D3(BJ) added, from many conformers at a few sites of each kind, by climbing from half-made bonds and by driving them. DFT followed the likeliest paths of the likeliest sorts, going by their tops and by how firmly their products are held. A product is its own path's unless its outcome says otherwise, and a lower one may lie at another site. A saddle has a negative curvature in DFT, and was followed down on both sides. No barrier was searched for between the layer and a path's own start. A lower path, or another reaction altogether, may exist.", "warnings": "The optimiser's points go through the program's interface for dynamics, which can warn of a trajectory's energy whenever the search jumps to an unrelated structure. A real change of electronic state at a given structure shows against its single point, and is then listed as a doubt.", "states": "All of these are r²SCAN+rVV10's, unless a key names another method. An atom's number is its place in the cell, and a bonded neighbour is any atom within about 1.3 times the sum of the covalent radii, which at a saddle can be a mere contact. Energies count from the surface before the step, with any arriving gas far away. An imaginary wavenumber is from DFT's curvature along a direction that the optimiser's model gave, so its size is a lower limit. A slab's gap and edges are those of the whole thin slab at its k-points, surface states and underside included, so they aren't the material's own. Where a molecule has no bound empty level, its LUMO is a state of its box. The dipole is the whole cell's, and is positive where its positive end is on top. Lists of vibrations hold the other atoms still, and so can give a smaller imaginary one. Positions are those of the molecule and the atoms that hold it, with the vacuum along +z."}, "known_errors": ["This method's transition states missed our check against measurements: r²SCAN+rVV10 put 18 of 19, mostly of small molecules on silicon and metals, lower against the gas than experiments do, and was off by 0.38 eV on average (76% of their mean size, or 3.7 decades in a rate at 250 °C), and rev-vdW-DF2 by 0.30 eV (59%). A second check judged r²SCAN+rVV10's mean errors by pass marks that we fixed beforehand. Its measurements are mostly of small molecules, and its desorptions mostly of weakly bound ones, near 200 K. The 55 free-energy barriers to desorption from metals were 22% off, mostly too high, which passes, but is no better than guessing one value for all (rev-vdW-DF2 was 30% off, mostly too low, and misses). Without Au and Ag r²SCAN+rVV10's error is 32%, which would miss. The 31 on bare oxides and graphite were 18% off, which passes (rev-vdW-DF2 was 29% off, and misses). The 20 prefactors of desorption were 1.5 decades off, mostly too high, which only just passes, but is no better than guessing one value for all. The 16 free-energy barriers to a first reaction on metals were 26% off, mostly too low, which misses (rev-vdW-DF2 was 26% off, mostly too low, and misses). The 14 free-energy barriers to a layer's decomposition on metals were 51% off, mostly too high, which misses, and is no better than guessing one value for all (rev-vdW-DF2 was 50% off, and misses). The worst was four times too high, in a perfect layer that left its fragments no free site, and 3 more layers gave no value. The 10 chances that a precursor reacts at a collision were 4.2 decades off, too high in 8, which misses, and is no better than guessing one value for all (rev-vdW-DF2 was 4.0 decades off, too high in 8, and misses). About half of those references are our estimates from the dose that saturates a face, whereas the calculation is for its best site. The 12 chances that H₂ or CH₄ reacts at a collision with a metal were 1.6 decades off, too high in 12, which passes (rev-vdW-DF2 was 1.0 decades off, too high in 10, and passes). The 43 full layers' densities were 27% off, which misses. On metals the outcome was right for 42 of 43 molecules that react on heating, and 18 of 27 that leave whole, which misses. Another 5 of its slowest cases hadn't ended. No rate was checked for a precursor of Mo, Ru or Hf, on a native oxide, or for any precursor on a layer.", "Outside the rates, energies are electronic ones, extrapolated to no smearing, with no zero-point, thermal or entropy terms and no spin–orbit coupling. They hold for this slab and coverage, and the slab's size wasn't varied for this case.", "The layer is one small, perfect patch, and its neighbours' rearranging adds noise to every energy. A molecule beside a gap, a step or an earlier loss may go much sooner. One that has made further bonds to the face or to its neighbours, which this layer leaves out, may go much later.", "These are calculated steps on ideal slabs, and no forecast of whether or where a film grows, even where the methods agree. A rule that we built on such steps called 22 of 50 published cases of selective deposition rightly (44%), where always saying “no selectivity” gets 25."], "doubts": ["This is one patch of 1.2 nm² of one glass, whose sites differ from each other and from other patches'.", "Some of these results are doubtful; see the notes after them."], "reactions": [{"sort": "leaving with a proton of the face's", "equation": "C₃H₇O* + H* → iPrOH", "reacting_bonds": {"where_the_path's_search_began": "with the proton of an OH bonded to two Hf, for the third molecule that was tried", "bonds_to_form": ["H93–O152"], "bonds_to_break": ["O70–H93"], "bonds_free_to_break_or_stay": ["O152–Hf71"]}, "outcome": "One saddle was found on the path.", "values": [{"quantity": "energy of the highest saddle, from the surface before it", "eV": {"r²SCAN+rVV10": 0.54, "HSE06-D3(BJ)": 0.57, "optB88-vdW": 0.47, "rev-vdW-DF2": 0.46, "ωB97M-V": 0.63}, "agreement": "The slab's 5 methods with dispersion agree on the sign, and span 0.17 eV, or 31% of r²SCAN+rVV10's value."}, {"quantity": "reaction energy with all the products on the surface, from the surface before it", "eV": {"r²SCAN+rVV10": 0.16, "HSE06-D3(BJ)": 0.18, "optB88-vdW": 0.07, "rev-vdW-DF2": 0.1, "ωB97M-V": 0.15}, "agreement": "The slab's 5 methods with dispersion agree on the sign, and span 0.11 eV, or 69% of r²SCAN+rVV10's value."}, {"quantity": "reaction energy with the by-product in the gas, from the surface before it", "eV": {"r²SCAN+rVV10": 1.19, "HSE06-D3(BJ)": 1.14, "optB88-vdW": 1.13, "rev-vdW-DF2": 0.93, "ωB97M-V": 1.26}, "agreement": "The slab's 5 methods with dispersion agree on the sign, and span 0.33 eV, or 28% of r²SCAN+rVV10's value."}, {"quantity": "desorption energy of the by-product, which includes the surface's relaxation afterwards, with no barrier searched for", "eV": {"r²SCAN+rVV10": 1.03, "HSE06-D3(BJ)": 0.96, "optB88-vdW": 1.06, "rev-vdW-DF2": 0.83, "ωB97M-V": 1.11}, "agreement": "The slab's 5 methods with dispersion agree on the sign, and span 0.28 eV, or 27% of r²SCAN+rVV10's value."}], "states": [{"state": "the path's start", "is": "a minimum", "energy_eV": 0.34, "lengths_Å": {"H93–O152": 1.77, "O70–H93": 0.99, "O152–Hf71": 2.1}}, {"state": "the saddle", "is": "a saddle", "energy_eV": 0.54, "lengths_Å": {"H93–O152": 1.24, "O70–H93": 1.2, "O152–Hf71": 2.26}, "angles_deg": {"O70–H93–O152": 143, "Hf71–O152–H93": 72}, "imaginary_wavenumber_per_cm": 949, "bonded_neighbours_Å": {"O70": "H93 1.20, Hf55 2.04, Hf71 2.09", "Hf71": "O56 2.03, O78 2.05, O61 2.07, O70 2.09, O67 2.22, O152 2.26, H93 2.21", "H93": "O70 1.20, O152 1.24, Hf71 2.21", "O152": "H93 1.24, C150 1.43, Hf71 2.26"}, "bader_charges_e": {"O70": -1.32, "Hf71": 2.71, "H93": 0.61, "O152": -1.23}, "gap_eV": {"r²SCAN+rVV10": 4.37, "HSE06-D3(BJ)": 5.46}, "dipole_e_Å": 0.75, "other_bonds_since_the_reactants": "O51–Hf55 parted"}, {"state": "the path's end", "is": "a minimum", "energy_eV": 0.16, "lengths_Å": {"H93–O152": 0.97, "O70–H93": 2.06, "O152–Hf71": 2.47}, "bonded_neighbours_Å": {"O70": "Hf71 1.97, Hf55 1.98", "Hf71": "O70 1.97, O56 2.01, O61 2.07, O78 2.09, O67 2.24, O152 2.47", "H93": "O152 0.97", "O152": "H93 0.97, C150 1.46, Hf71 2.47"}, "bader_charges_e": {"O70": -1.3, "Hf71": 2.7, "H93": 0.6, "O152": -1.17}, "gap_eV": {"r²SCAN+rVV10": 4.34, "HSE06-D3(BJ)": 5.29}, "dipole_e_Å": 0.87, "other_bonds_since_the_reactants": "O51–Hf55 parted"}, {"state": "the surface after the step", "is": "a minimum", "bonded_neighbours_Å": {"O70": "Hf71 1.94, Hf55 2.01", "Hf71": "O70 1.94, O56 1.97, O61 2.05, O78 2.09, O67 2.24"}, "bader_charges_e": {"O70": -1.3, "Hf71": 2.66}, "gap_eV": {"r²SCAN+rVV10": 4.28, "HSE06-D3(BJ)": 5.36}, "band_edges_from_the_vacuum_eV": {"r²SCAN+rVV10": {"highest_filled": -5.41, "lowest_empty": -1.12}, "HSE06-D3(BJ)": {"highest_filled": -6.11, "lowest_empty": -0.75}}, "dipole_e_Å": 0.7, "other_bonds_since_the_reactants": "O51–Hf55 parted"}, {"state": "the leaving gas", "is": "a molecule of C₃H₈O", "lengths_Å": {"H93–O152": 0.96}, "bonded_neighbours_Å": {"H93": "O152 0.96", "O152": "H93 0.96, C150 1.43"}, "bader_charges_e": {"H93": 0.55, "O152": -1.11}, "homo_lumo_gap_eV": {"r²SCAN+rVV10": 6.3, "HSE06-D3(BJ)": 6.89}}], "vibrations_at_its_top": {"method": "r²SCAN+rVV10, harmonic, with imaginary wavenumbers written as negative", "moving_atoms": "C3H8O", "zero_point_energy_less_the_reactants_eV": -0.11, "wavenumbers_per_cm": [3142, 3133, 3086, 3079, 3020, 3014, 2945, 1736, 1496, 1483, 1468, 1461, 1391, 1375, 1371, 1336, 1202, 1174, 1140, 1124, 961, 930, 911, 845, 537, 490, 437, 303, 256, 249, 192, 150, 138, 120, 73, -935]}, "positions_Å": {"the saddle": "Hf55 4.14 4.93 17.01; O56 6.76 6.85 13.46; O61 8.29 4.70 14.84; O67 7.87 8.68 14.90; O70 5.94 5.75 16.49; Hf71 7.48 6.54 15.33; O78 9.50 6.81 15.49; H93 6.73 6.05 17.35; C149 8.56 5.87 19.70; C150 8.91 6.38 18.31; C151 9.82 7.60 18.46; O152 7.74 6.73 17.56; H153 8.23 6.69 20.34; H154 7.77 5.12 19.68; H155 9.44 5.42 20.16; H156 9.46 5.60 17.77; H157 9.28 8.41 18.95; H158 10.69 7.34 19.07; H159 10.19 7.95 17.50", "the surface after the step": "Hf55 4.32 4.99 16.93; O56 6.72 6.87 13.41; O61 8.32 4.69 14.77; O67 7.85 8.67 14.88; O70 6.04 5.89 16.41; Hf71 7.43 6.49 15.20; O78 9.46 6.80 15.63"}}, {"sort": "loss of an alkene", "equation": "C₃H₇O* → C₃H₆ + O* + H*", "reacting_bonds": {"where_the_path's_search_began": "with a hydrogen going to an O atom bonded to three Hf, for the second molecule that was tried", "bonds_to_form": ["H132–O76"], "bonds_to_break": ["O130–C128", "C127–H132"]}, "outcome": "One saddle was found on the path. DFT relaxed another start at this site to a minimum with the by-product still adsorbed, and that gives the products on the surface. This path wasn't joined to it. The by-product was then taken away and the rest relaxed by DFT, with no saddle for its leaving searched for.", "doubts": ["Some of these results are doubtful; see the notes after them."], "values": [{"quantity": "energy of the highest saddle, from the surface before it", "eV": {"r²SCAN+rVV10": 1.91, "HSE06-D3(BJ)": 2.12, "optB88-vdW": 1.77, "rev-vdW-DF2": 1.77, "ωB97M-V": 2.24}, "agreement": "The slab's 5 methods with dispersion agree on the sign, and span 0.47 eV, or 25% of r²SCAN+rVV10's value."}, {"quantity": "reaction energy with all the products on the surface, from the surface before it", "eV": {"r²SCAN+rVV10": 0.73, "HSE06-D3(BJ)": 0.78, "optB88-vdW": 0.55, "rev-vdW-DF2": 0.6, "ωB97M-V": 0.72}, "agreement": "The slab's 5 methods with dispersion agree on the sign, and span 0.23 eV, or 32% of r²SCAN+rVV10's value."}, {"quantity": "reaction energy with the by-product in the gas, from the surface before it", "eV": {"r²SCAN+rVV10": 1.05, "HSE06-D3(BJ)": 1.12, "optB88-vdW": 0.94, "rev-vdW-DF2": 0.82, "ωB97M-V": 1.11}, "agreement": "The slab's 5 methods with dispersion agree on the sign, and span 0.30 eV, or 29% of r²SCAN+rVV10's value."}, {"quantity": "desorption energy of the by-product, which includes the surface's relaxation afterwards, with no barrier searched for", "eV": {"r²SCAN+rVV10": 0.32, "HSE06-D3(BJ)": 0.34, "optB88-vdW": 0.39, "rev-vdW-DF2": 0.23, "ωB97M-V": 0.39}, "agreement": "The slab's 5 methods with dispersion agree on the sign, and span 0.16 eV, or 50% of r²SCAN+rVV10's value."}], "states": [{"state": "the saddle", "is": "a saddle", "energy_eV": 1.91, "lengths_Å": {"H132–O76": 1.33, "O130–C128": 2.21, "C127–H132": 1.28}, "angles_deg": {"C127–H132–O76": 172}, "imaginary_wavenumber_per_cm": 833, "bonded_neighbours_Å": {"O76": "Hf62 2.04, Hf77 2.21, Hf81 2.25", "C127": "H131 1.09, H133 1.09, H132 1.28, C128 1.39", "C128": "H134 1.08, C127 1.39, C129 1.47", "O130": "Hf55 2.04, Hf77 2.06", "H132": "C127 1.28"}, "bader_charges_e": {"O76": -1.32, "C127": -0.15, "C128": 0.07, "O130": -1.25, "H132": 0.41}, "gap_eV": {"r²SCAN+rVV10": 2.96, "HSE06-D3(BJ)": 3.99}, "dipole_e_Å": 0.9, "other_bonds_since_the_reactants": "Hf24–O51 formed, and O51–Hf55 parted"}, {"state": "the products together on the surface", "bonded_neighbours_Å": {"O76": "H132 0.97, Hf62 2.13, Hf77 2.32, Hf81 2.48", "C127": "H133 1.08, H131 1.09, C128 1.33", "C128": "H134 1.09, C127 1.33, C129 1.49", "O130": "Hf55 2.03, Hf77 2.06, Hf73 2.43", "H132": "O76 0.97"}, "bader_charges_e": {"O76": -1.35, "C127": -0.08, "C128": -0.01, "O130": -1.32, "H132": 0.61}, "gap_eV": {"r²SCAN+rVV10": 4.4, "HSE06-D3(BJ)": 5.52}, "dipole_e_Å": 0.67}, {"state": "the product without its by-product", "bonded_neighbours_Å": {"O76": "H132 0.96, Hf62 2.14, Hf77 2.32, Hf81 2.52", "O130": "Hf55 2.03, Hf77 2.05, Hf73 2.41", "H132": "O76 0.96"}, "bader_charges_e": {"O76": -1.34, "O130": -1.32, "H132": 0.6}, "gap_eV": {"r²SCAN+rVV10": 4.4, "HSE06-D3(BJ)": 5.49}, "dipole_e_Å": 0.62}], "notes_on_the_results": {"doubts": ["Another proposed path, which might be lower, came to nothing in DFT. It reacted in another way first."]}}], "rates": {"about": "Rates are by transition-state theory, from each named method's energies on r²SCAN+rVV10's structures, with a value for each temperature. The spread is the range of the methods' logarithms. rev-vdW-DF2 and optB88-vdW are close kin, so their agreement shows little. Gases are ideal, with their translation, rigid rotation, symmetry number and spin. Calculated vibrations are r²SCAN+rVV10's harmonic ones, of the whole molecule and of the surface's light atoms that it engages. A small imaginary one counts as real, and any under 50 cm⁻¹ is raised to that. Estimated vibrations come from a rule of ours, which turns a gas's rigid motions into soft vibrations and is fitted to calculated ones, so their prefactors are only typical ones. On 919 calculated states, most of them outside that fit, it misses the free energy's thermal part by 12% on average (about 13-fold in a rate at 280 °C), and by far more with bulky ligands, so it's shifted to match a like calculated state where there is one. Every site is taken to cover 0.2 nm², to match the calculated one, to ignore its neighbours and to trap each molecule that strikes it while it's empty. Desorption follows from that by detailed balance. “At once” marks a constant over kT/h, about 10¹³ s⁻¹, where this theory fails and no spread is given. A reaction's rate is how fast an unreacted site is converted for good, if that were its only reaction. A layer's group that leaves as a molecule counts as lost only once it's in the gas. Tunnelling, other conformers and a weakly bound molecule's free gliding are left out, so the spread isn't the whole error. These are single steps on an ideal face, and not rates of growth.", "celsius": [150, 250, 350, 450], "reactions": [{"equation": "C₃H₇O* + H* → iPrOH", "vibrations": "calculated", "over_its_transition_state": {"log10_prefactor_per_second_at_250_C": 13.2, "arrhenius_activation_energy_eV_at_250_C": {"r²SCAN+rVV10": 0.46, "rev-vdW-DF2": 0.38, "optB88-vdW": 0.4, "HSE06-D3(BJ)": 0.5, "ωB97M-V": 0.55}, "log10_rate_constant_per_second": {"r²SCAN+rVV10": [7.7, 8.8, 9.5, 10.0], "rev-vdW-DF2": [8.7, 9.5, 10.1, 10.6], "optB88-vdW": [8.5, 9.4, 10.0, 10.5], "HSE06-D3(BJ)": [7.3, 8.5, 9.2, 9.8], "ωB97M-V": [6.7, 7.9, 8.8, 9.4], "spread": [2.0, 1.6, 1.3, 1.2]}}, "log10_reverse_rate_constant_per_second": {"r²SCAN+rVV10": [9.4, 10.0, 10.4, 10.7], "rev-vdW-DF2": [9.7, 10.2, 10.6, 10.8], "optB88-vdW": [9.2, 9.8, 10.2, 10.6], "HSE06-D3(BJ)": [9.3, 9.9, 10.3, 10.6], "ωB97M-V": [8.3, 9.1, 9.6, 10.0], "spread": [1.4, 1.1, 1.0, 0.8]}, "desorption_of_its_by_product": {"log10_prefactor_per_second_at_250_C": 17.6, "arrhenius_activation_energy_eV_at_250_C": {"r²SCAN+rVV10": 0.92, "rev-vdW-DF2": 0.72, "optB88-vdW": 0.95, "HSE06-D3(BJ)": 0.85, "ωB97M-V": 1.0}, "log10_rate_constant_per_second": {"r²SCAN+rVV10": [6.6, 8.7, 10.1, 11.1], "rev-vdW-DF2": [9.0, 10.7, 11.8, 12.5], "optB88-vdW": [6.3, 8.5, 9.9, 10.9], "HSE06-D3(BJ)": [7.5, 9.4, 10.7, 11.6], "ωB97M-V": [5.7, 8.0, 9.5, 10.6], "spread": [3.3, 2.7, 2.3, 1.9]}}, "log10_rate_per_site_per_second_if_it_were_the_only_reaction": {"r²SCAN+rVV10": [4.9, 7.5, 9.0, 9.9], "rev-vdW-DF2": [7.9, 9.4, 10.1, 10.5], "optB88-vdW": [5.5, 7.9, 9.4, 10.2], "HSE06-D3(BJ)": [5.5, 7.8, 9.1, 9.7], "ωB97M-V": [4.1, 6.8, 8.4, 9.3], "spread": [3.8, 2.6, 1.7, 1.2]}}, {"equation": "C₃H₇O* → C₃H₆ + O* + H*", "vibrations": "calculated and estimated", "over_its_transition_state": {"log10_prefactor_per_second_at_250_C": 13.2, "log10_rate_constant_per_second": {"r²SCAN+rVV10": [-8.6, -4.5, -1.6, 0.4], "rev-vdW-DF2": [-7.0, -3.1, -0.5, 1.4], "optB88-vdW": [-7.0, -3.1, -0.5, 1.4], "HSE06-D3(BJ)": [-11.1, -6.4, -3.3, -1.0], "ωB97M-V": [-12.5, -7.6, -4.3, -1.8], "spread": [5.5, 4.5, 3.8, 3.2]}}, "log10_rate_per_site_per_second_if_it_were_the_only_reaction": {"r²SCAN+rVV10": [-8.6, -4.5, -1.6, 0.4], "rev-vdW-DF2": [-7.0, -3.1, -0.5, 1.4], "optB88-vdW": [-7.0, -3.1, -0.5, 1.4], "HSE06-D3(BJ)": [-11.1, -6.4, -3.3, -1.0], "ωB97M-V": [-12.5, -7.6, -4.3, -1.8], "spread": [5.5, 4.5, 3.8, 3.2]}}]}, "notes_on_the_results": {"doubts": ["The step C₃H₇O* + H* → iPrOH uses up a cell's 2 remaining acidic H, so by itself it can take at most 2 of its 6 molecules, and only thins the layer.", "The layer is crowded, in that its weakest molecule gains 0.6 eV less than a lone one in r²SCAN+rVV10. Any one molecule's loss can relieve that, so a fast loss may only thin the layer."]}, "run_times": ["r²SCAN+rVV10 relaxation, with the learned potential PET-MAD choosing the steps, 5 runs (147 to 159 atoms): 69 to 242 s each on 16 vCPUs (AMD EPYC, Intel Xeon).", "r²SCAN+rVV10 single point, with a search for lower electronic states, 13 runs (147 to 159 atoms): 120 to 679 s each on 16 vCPUs (AMD EPYC, Intel Xeon).", "search for the step's paths with the learned potential PET-MAD and D3(BJ), 2 runs (159 atoms): 1,275 to 6,853 s each on 32 vCPUs (AMD EPYC).", "r²SCAN+rVV10 search for saddles and their ends in the DFT code, with the learned potential PET-MAD choosing the steps, 2 runs (159 atoms): 707 to 3,403 s each on 16 vCPUs (AMD EPYC, Intel Xeon).", "r²SCAN+rVV10 relaxation of a molecule in the DFT code, with the learned potential PET-MAD choosing the steps, 2 runs (9 to 12 atoms): 36 to 40 s each on 8 vCPUs (Intel Xeon).", "r²SCAN+rVV10 single point of a molecule in the DFT code, with a search for lower electronic states, 2 runs (9 to 12 atoms): 73 to 79 s each on 8 vCPUs (Intel Xeon).", "rev-vdW-DF2 single point of a molecule in the DFT code, with a search for lower electronic states, 2 runs (9 to 12 atoms): 42 to 62 s each on 8 vCPUs (Intel Xeon).", "optB88-vdW single point of a molecule in the DFT code, with a search for lower electronic states, 2 runs (9 to 12 atoms): 44 to 67 s each on 8 vCPUs (Intel Xeon).", "HSE06-D3(BJ) single point of a molecule in the DFT code, with a search for lower electronic states, 2 runs (9 to 12 atoms): 51 to 80 s each on 8 vCPUs (Intel Xeon).", "ωB97M-V single point of a molecule in the DFT code, with a search for lower electronic states, 2 runs (9 to 12 atoms): 144 to 217 s each on 8 vCPUs (Intel Xeon).", "rev-vdW-DF2 single point, with a search for lower electronic states, 3 runs (150 to 159 atoms): 66 to 146 s each on 16 vCPUs (AMD EPYC, Intel Xeon).", "optB88-vdW single point, with a search for lower electronic states, 3 runs (150 to 159 atoms): 91 to 118 s each on 16 vCPUs (AMD EPYC, Intel Xeon).", "HSE06-D3(BJ) single point, with a search for lower electronic states, 3 runs (150 to 159 atoms): 729 to 1,138 s each on 16 vCPUs (Intel Xeon).", "ωB97M-V single point, with a search for lower electronic states, 3 runs (150 to 159 atoms): 1,379 to 2,583 s each on 16 vCPUs (AMD EPYC, Intel Xeon).", "rev-vdW-DF2 single points on 3 structures in the DFT code, with a search for lower electronic states, 2 runs (159 atoms): 184 to 596 s each on 16 vCPUs (AMD EPYC, Intel Xeon).", "optB88-vdW single points on 3 structures in the DFT code, with a search for lower electronic states, 2 runs (159 atoms): 196 to 322 s each on 16 vCPUs (AMD EPYC).", "HSE06-D3(BJ) single points on 3 structures in the DFT code, with a search for lower electronic states, 2 runs (159 atoms): 1,826 to 4,200 s each on 16 vCPUs (Intel Xeon).", "ωB97M-V single points on 3 structures in the DFT code, with a search for lower electronic states, 2 runs (159 atoms): 12,716 to 14,036 s each on 16 vCPUs (Intel Xeon).", "r²SCAN+rVV10 force constants by finite differences in the DFT code, 8 runs (147 to 159 atoms): 111 to 2,298 s each on 16 vCPUs (AMD EPYC, Intel Xeon).", "r²SCAN+rVV10 force constants by finite differences in the DFT code, 2 runs (9 to 12 atoms): 244 to 881 s each on 8 vCPUs (Intel Xeon)."]}